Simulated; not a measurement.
{"formula": "Ba2CoB6O12", "space_group": "R-3", "property": "band gap and magnetic moments under pressure", "method": {"name": "r²SCAN+U (U = 2.3 eV on Co), from cells of slightly less and more volume with the shape and atoms relaxed, at 0 K", "program": "dft", "known_error": "In our tests of r²SCAN on nine mostly stiff crystals without moments, the gap's dE/d ln V was on average 1.0 eV from the measured one and its dE/dP 7 meV per GPa, though a soft crystal's error per GPa can be many times that, and those tests say nothing of a magnet's slopes."}, "notes": ["The remaining notes are on the crystal's structure and ground state.", "In our tests on oxides, the gap in r²SCAN with a U missed measured ones by 0.5 eV on average, and was about as often too wide as too narrow.", "r²SCAN+U can choose the wrong magnetic order, or give one to a crystal that really has none."], "caution": "Some of these results are doubtful; see the notes after them.", "structure": {"cell": {"a": 7.083, "c": 16.632}, "sites": [["Ba", "6c", 0, 0, 0.2105], ["Co", "3a", 0, 0, 0], ["B", "18f", 0.0551, 0.2238, 0.5888], ["O", "18f", 0.0031, 0.7644, 0.0802], ["O", "18f", 0.0522, 0.2149, 0.4107]], "relaxed_in": "r²SCAN+U (U = 2.3 eV on Co)", "starting_structure": "a measured one from the Crystallography Open Database"}, "values": {"gap_slope_with_pressure_meV_per_GPa": -9.8, "gap_slope_with_log_volume_eV": 0.63, "least_direct_gap_slope_with_log_volume_eV": 0.6, "log_moment_slope_with_log_volume": -0.01, "hydrostatic_bulk_modulus_GPa": 63.9}, "ground_state": {"method": "r²SCAN+U", "program": "dft", "energy_above_hull_meV_per_atom": 2, "band_gap_eV": 3.89, "magnetic_order": "ferromagnetic", "kind_of_order_is_decided_in_this_method": false}, "notes_on_the_results": {"notes": ["With 2% less and more volume (steps of 0.02 in ln V), and the shape and atoms relaxed, in the same magnetic order, the pressure changes by +1.35 and −1.21 GPa, which is a bulk modulus of 63.9 GPa. Each 1% of volume changes a by 0.17% and c by 0.65%.", "The r²SCAN+U gap changes by −13 meV when squeezed and by +12 meV when stretched, so dE/d ln V is 0.63 eV and dE/dP is −9.8 meV per GPa.", "The least direct gap changes by −13 meV when squeezed and by +11 meV when stretched, so its dE/d ln V is 0.60 eV and its dE/dP is −9.3 meV per GPa.", "The integral of the spin density's size, which is 0.15 μB per atom, changes by +0.02% when squeezed and by −0.02% when stretched, so d ln m/d ln V is −0.01. The net moment doesn't change.", "A slope of under 1 eV in the volume is within the method's error, so even its sign is unsure.", "The remaining notes are on the crystal's structure and ground state.", "The magnetic order is undecided, since the lowest states are too close to rank with confidence."]}, "run_times": {"this_property": ["r²SCAN+U relaxation in a fixed cell, 9 runs (21 atoms, 210 k-points, spin-polarised): from 42 s (1 step) to 2.3 min (5 steps) on 16 vCPUs (AMD EPYC), summing to 14 min.", "r²SCAN+U single point with band energies, 3 runs (21 atoms, 210 k-points, bands at 70 k-points, spin-polarised): 32 to 41 s each on 16 vCPUs (AMD EPYC), summing to 1.9 min.", "Together these used 4.1 vCPU-hours."]}}